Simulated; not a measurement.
{"formula": "PdAuF6", "space_group": "P2_1/c", "property": "relaxed structure and formation energy", "method": {"name": "r²SCAN", "program": "dft", "known_error": "On layered and molecular crystals in our tests, it missed measured formation enthalpies by 0.09 eV per atom on average, and without dispersion forces made volumes 4% too large. Its competing phases and elements may have used any of our builds. Put on one zero, their energies agreed within 0.13 meV per atom in nine of ten, but about one magnetic run in fifty ended in another state."}, "notes": ["A learned potential took the relaxation's first steps, and DFT finished it. No distortion of lower symmetry was looked for, except any that an order of spins or orbitals brings, so the crystal may be unstable against one.", "The values with spin–orbit coupling rest on a further run, with no atom moved and the spins started along c. All the others leave it out.", "The hull is built from a list of measured and predicted phases of these elements, in the same method. Most of those were relaxed by a learned potential and then loosely by DFT, which in a few left the potential's cell as it was.", "In our tests the cohesive energies of 22 transition metals missed by 0.4 eV per atom on average, and a compound carries its elements' errors in proportion.", "A label such as F1 counts that element's sites, in the structure's order.", "The formation energy is relative to fcc Pd (ferromagnetic in r²SCAN, unlike the real metal; the moments lower that metal by about 10 meV per Pd atom), fcc Au and F₂ molecules.", "With spin–orbit coupling a gap in r²SCAN is usually too narrow, so it needn't be nearer the real one than the gap without.", "r²SCAN can choose the wrong magnetic order, or give one to a crystal that really has none."], "caution": "Some of these results are doubtful; see the notes after them.", "values": {"formation_energy_eV_per_atom": -1.258, "energy_above_hull_meV_per_atom": 60, "cohesive_energy_eV_per_atom": 2.86, "band_gap_eV": 0.55, "gap_is_direct": false, "least_direct_gap_eV": 0.82, "density_g_per_cm3": 6.13, "volume_Å3_per_atom": 14.13, "magnetic_order": "antiferromagnetic", "kind_of_order_is_decided_in_this_method": true, "net_moment_μB_per_formula_unit": 0.0, "formation_energy_with_spin_orbit_eV_per_atom": -1.265, "band_gap_with_spin_orbit_eV": 0.42, "dimensions_of_bonding": 2, "is_polar": false, "nearest_neighbours_Å": {"Pd–F": 1.91, "Au–F": 2.09}, "neighbours": {"Pd": "6 F (2 at 1.91, 2 at 1.94 and 2 at 1.95 Å) [PdF₆ octahedron]", "Au": "6 F (2 at 2.09, 2 at 2.12 and 2 at 2.54 Å)", "F1": "1 Pd at 1.91 Å and 1 Au at 2.54 Å (Pd–F–Au 141°)", "F2": "1 Pd at 1.94 Å and 1 Au at 2.12 Å (Pd–F–Au 130°)", "F3": "1 Pd at 1.95 Å and 1 Au at 2.09 Å (Pd–F–Au 132°)"}, "shortest_distances_of_other_pairs_Å": {"Pd–Au": 3.68}, "lowest_mixture_of_other_formulas": [{"formula": "AuF3", "space_group": "P6_122", "share_of_atoms": 0.5, "formation_energy_eV_per_atom": -1.152, "structure_is_from": "the Materials Project"}, {"formula": "PdF3", "space_group": "R-3", "share_of_atoms": 0.5, "formation_energy_eV_per_atom": -1.483, "structure_is_from": "our own calculations"}], "energy_above_that_mixture_meV_per_atom": 60}, "structure": {"cell": {"a": 5.004, "b": 5.405, "c": 10.248, "beta": 125.36}, "sites": [["Pd", "2a", 0, 0, 0], ["Au", "2d", 0.5, 0, 0.5], ["F", "4e", 0.0678, 0.0529, 0.2017], ["F", "4e", 0.2451, 0.692, 0.0773], ["F", "4e", 0.4054, 0.176, 0.078]], "relaxed_in": "r²SCAN", "before_relaxation": {"source": "a calculated one from the Alexandria database", "space_group": "P2_1/c", "cell": {"a": 5.38, "b": 5.744, "c": 9.564, "beta": 124.07}, "sites": [["Pd", "2a", 0, 0, 0], ["Au", "2d", 0.5, 0, 0.5], ["F", "4e", 0.1138, 0.0303, 0.2372], ["F", "4e", 0.233, 0.7033, 0.0616], ["F", "4e", 0.366, 0.1802, 0.061]]}}, "notes_on_the_results": {"notes": ["Through its 6 F, Pd shares corners with 6 Au. Through its 6 F, Au shares corners with 6 Pd.", "The strongest bonds, judged by their lengths, form layers, and the shortest contact between those is Au–F at 2.54 Å.", "Another structure of this formula, one built by analogy with a form of AgPdF₆, in space group P-1, lies 6 meV per atom below the crystal. That structure has a formation energy of −1.264 eV per atom and 13.6 Å³ per atom, and is listed with 8 atoms in its primitive cell. On its own mesh of k-points, that structure's gap is 0.5 eV in r²SCAN (a full calculation may find another magnetic order, and a gap that differs by about 1 eV).", "The band gap is indirect, from the zone-boundary point k = (0.5, 0, −1) to the zone-boundary point k = (0, 0, 0.5). The least direct gap lies at Γ. Here k is in the reciprocal axes of the conventional cell.", "Without a U, the gap in r²SCAN of a compound with moments on an open d shell can be several times too narrow."]}, "run_times": {"relaxation_and_ground_state": ["The learned potential PET-MAD, first guess at the structure, which DFT may not use (16 atoms): 14 s on 4 vCPUs (AMD EPYC).", "r²SCAN single point, 2 runs (16 atoms): 11 s (90 k-points, light settings) and 17 s (36 k-points, spin-polarised) on 4 vCPUs (AMD EPYC).", "r²SCAN single point, 21 runs (spin-polarised): from 7 s (16 atoms, 90 k-points, light settings) to 37 s (64 atoms, 24 k-points, light settings) on 16 vCPUs (AMD EPYC), summing to 5.8 min.", "r²SCAN relaxation, 4 runs (16 atoms, spin-polarised): from 15 s (90 k-points, 3 steps) to 50 s (168 k-points, 12 steps) on 16 vCPUs (AMD EPYC), summing to 1.7 min.", "r²SCAN single point with band energies, 4 runs (16 atoms, spin-polarised): from 13 s (60 k-points, bands at 16 k-points) to 40 s (180 k-points, bands at 321 k-points) on 16 vCPUs (AMD EPYC), summing to 1.8 min.", "r²SCAN+SOC single point with band energies, 2 runs (16 atoms, 60 k-points): 25 s (bands at 16 k-points) and 28 s (with a search for the band edges over many further k-points) on 16 vCPUs (AMD EPYC).", "Together these used 2.7 vCPU-hours."]}}